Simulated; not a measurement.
{"fragment": "CF3", "formula": "CF3", "face": "Ir(100)", "about": "Part of a network of reactions for the thermal atomic layer deposition of Ir on itself. The slab was cut from the crystal at rev-vdW-DF2's lattice (a = 3.859 Å), and is 7.7 Å thick, with its lowest 60% of atoms held. In rev-vdW-DF2 its surface energy is 22% above that of the lowest face that was tried, (111). In rev-vdW-DF2's tests of this slab with Cl, CO and an adatom, a finer k-mesh than the energies' moved an energy of adsorption by up to 0.009 eV (0.5%), a wider cell (where the site was the same) by 0.02 eV (0.9%), and more held layers by 0.06 eV (3.3%), where the percentages are of those energies' mean size. This face is as it was cut. A real clean Ir(100) takes on a denser, nearly hexagonal top layer, which many adsorbates undo, and which wasn't calculated.", "method": "Plane-wave PAW DFT. rev-vdW-DF2 made the structures and vibrations, from starts that learned potentials proposed, and r²SCAN+rVV10, optB88-vdW and RPBE are single points on those structures. optB88-vdW is close kin to rev-vdW-DF2, so their agreement shows little, and RPBE has no dispersion, so it binds large fragments too weakly. A star marks what is adsorbed. Each fragment is alone in its cell on a clean face, where a film that grows is crowded and rough. Energies are electronic, with no zero-point energy unless they say so. The slab is Ir80, with its lowest 48 atoms held, in a cell of 1.19 nm² by 25 Å, with a dipole correction. Its k-mesh is 2×2 shifted for structures and 3×3 shifted for energies, which are extrapolated from a Gaussian smearing of 0.2 eV. Each energy had a search for lower electronic states. rev-vdW-DF2's also tested for a magnet, and the other methods have spin only where it found one. Free molecules and solids were relaxed in rev-vdW-DF2 too, in cells and meshes of their own, and each method has one cutoff for them and the slab. Atoms count as bonded within 1.22 times the sum of their covalent radii plus 0.1 Å, and hollows of different stacking aren't told apart. Wavenumbers are with the slab held still, so by the reduced mass the stretch of a bond to one of its atoms is too low, by up to about half where that atom is much the lighter.", "search": "The learned potential PET-MAD relaxed 112 starts, which were made by docking it at random sites. It then tried 64 changes to the lowest. Another learned potential relaxed 144 more starts. DFT relaxed 2 of the proposed structures.", "known_errors": ["Against 9 binding energies of H, O and small molecules on Ru, Rh and Ir, derived from measurements, the mean absolute error was 0.33 eV (29% of the mean size) in rev-vdW-DF2, 0.49 (43%) in r²SCAN+rVV10, 0.33 (29%) in optB88-vdW and 0.29 (25%) in RPBE. In rev-vdW-DF2, all of them were too strong. RPBE's error is mostly that of NH₃ and two alkanes, which it binds too weakly or not at all. In rev-vdW-DF2, 7 differences between them of over 0.2 eV (0.61 on average) were 25% off, and 100% had the right sign. So rev-vdW-DF2 missed our pass mark (0.2 eV and 25%, with differences under 50% off and 85% right in sign). Trends between faces are barely tested. No measured case had a halogen, a precursor or a large ligand, or was on Mo or a compound.", "A random 75 early fragments were searched again, about three times as hard and from another seed. In rev-vdW-DF2 that found a state over 0.1 eV lower (3% of a mean formation energy) in 6 of them, by at most 0.8 eV. The larger ones among them had had about 50 to 65 starts on PET-MAD, where later ones have 112."], "first_starts_that_became_something_else_on_PET-MAD": {"CF2* + F*": 3, "CF* + 2 F*": 2}, "formation_energy_eV": {"reaction": "3 HF(g) + CH4(g) → CF3* + 3.5 H2(g)", "rev-vdW-DF2": 1.93, "r²SCAN+rVV10": 1.85, "optB88-vdW": 1.82, "RPBE": 2.83, "range": "1.01 eV, 48% of their mean size (0.11 eV without RPBE)", "signs": "agree"}, "in_rev-vdW-DF2": {"bonded": "C to 1 Ir", "bonds_to_the_slab_Å": {"C2–Ir(s)": [2.08]}, "own_bonds_Å": {"F1–C2": 1.37, "C2–F3": 1.37, "C2–F4": 1.36}, "bader_charge_e": -0.32, "bader_charges_e": {"F1": -0.63, "C2": 1.57, "F3": -0.63, "F4": -0.63}, "work_function_eV": {"clean": 5.81, "with_it": 6.1}, "d_band_centre_of_the_bonded_atoms_when_clean_eV": -2.02, "largest_move_of_a_slab_atom_Å": 0.09, "wavenumbers_cm-1": "11 46 47 226 232 232 494 495 688 967 973 992", "poses_and_their_eV_above_it_on_the_structures_mesh": [["C to 1 Ir", 0.0], ["no bond to the slab", 2.46]], "structure_Å": "F1 0.00 0.00 2.70; C2 1.22 -0.34 2.18; F3 1.52 -1.57 2.70; F4 2.11 0.53 2.74; Ir(s) 1.24 -0.32 0.09"}, "run_times": ["a search for a fragment's poses with the learned potential PET-MAD (84 atoms): 699 s on 16 vCPUs (Intel Xeon).", "relaxations with a learned potential, and not DFT (84 atoms): 14 s on one shared H100.", "rev-vdW-DF2 relaxation of a slab, 3 runs (80 to 84 atoms): 58 to 116 s each on 16 vCPUs (AMD EPYC, Intel Xeon).", "rev-vdW-DF2 single point on a slab, with a search for lower electronic states, 3 runs (80 to 84 atoms): 29 to 641 s each on 16 vCPUs (AMD EPYC).", "r²SCAN+rVV10 single point on a slab, with a search for lower electronic states, 2 runs (80 to 84 atoms): 193 to 224 s each on 16 vCPUs (AMD EPYC).", "optB88-vdW single point on a slab, with a search for lower electronic states, 2 runs (80 to 84 atoms): 49 to 173 s each on 16 vCPUs (AMD EPYC, Intel Xeon).", "RPBE single point on a slab, with a search for lower electronic states, 2 runs (80 to 84 atoms): 47 to 56 s each on 16 vCPUs (AMD EPYC).", "rev-vdW-DF2 force constants of an adsorbate by finite differences in the DFT code (84 atoms): 930 s on 16 vCPUs (Intel Xeon)."]}